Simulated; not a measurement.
{"formula": "SiAs2Te4", "space_group": "R-3m", "property": "Seebeck coefficient against doping and temperature", "of": {"carriers": "holes"}, "method": {"name": "Boltzmann equation at a constant relaxation time, on HSE06's bands with spin–orbit coupling, as our own script fitted them to its levels and r²SCAN's", "program": "The DFT code and BoltzTraP2 26.3.1", "known_error": "In our tests on five undoped semimetals at 300 K, it had the wrong sign in two, and missed the measured coefficients by 8 to 79 μV/K, while it gave another, Fe₂VAl, a false gap of about 1 eV. In later tests with the DFT code on ScAs and WSi₂, whose bands overlap by over 1 eV, it had the right signs, and missed their small coefficients by up to 7 μV/K. Our only test on a doped crystal whose bands overlap by over 0.1 eV in r²SCAN was Cu₃SbSe₄, which is really a semiconductor, and there it missed measured coefficients by up to 370 μV/K."}, "notes": ["BoltzTraP2 interpolated the bands from 737 k-points that symmetry leaves distinct, and misses further points near the edges by about 4 meV.", "The undoped values hang on the gap, and the coefficient above all on the assumption that electrons and holes have the same relaxation time.", "Each mass is that of one parabolic band with as many holes and the same conductivity or Seebeck coefficient. Those are of the holes alone, and count the undoped crystal's own among them.", "The values without an axis are for grains of all orientations side by side.", "While one sign of carrier conducts, the coefficient depends on how the relaxation time changes with energy, and not on its length. The second set of values has scattering in proportion to the density of states, which in doped crystals missed measurements by more, nearly always falling short, and sometimes had the wrong sign.", "Doping only moves the Fermi level in the static crystal's bands, which is crude at 10²¹ per cm³. Phonon drag and polarons are left out, and whether the crystal can be so doped or so heated isn't calculated."], "caution": "Some of these results are doubtful; see the notes after them.", "values": {"net_doping_per_cm3": [1e+18, 1e+19, 1e+20, 1e+21], "seebeck_coefficient_microvolt_per_K": {"300 K": [-52, 122, 113, 37], "600 K": [-44, -5, 159, 65], "900 K": [-49, -37, 72, 89]}, "seebeck_coefficient_with_scattering_by_density_of_states_microvolt_per_K": {"300 K": [3, 62, 5, 19], "600 K": [-23, -12, 28, 29], "900 K": [-30, -27, 0, 32]}, "seebeck_coefficient_by_axis_microvolt_per_K": {"a": {"300 K": [-110, 92, 120, 39], "600 K": [-82, -46, 155, 67], "900 K": [-72, -61, 50, 89]}, "c": {"300 K": [144, 176, 100, 31], "600 K": [103, 131, 166, 61], "900 K": [34, 47, 130, 91]}}, "conductivity_over_relaxation_time_1e18_per_ohm_m_s": {"300 K": [1.9, 2.6, 16, 99], "600 K": [8.5, 8.3, 15, 89], "900 K": [19, 19, 21, 80]}, "conductivity_over_relaxation_time_by_axis_1e18_per_ohm_m_s": {"a": {"300 K": [2.2, 2.5, 15, 110], "600 K": [10, 9.6, 15, 96], "900 K": [23, 22, 23, 86]}, "c": {"300 K": [1.3, 2.8, 17, 82], "600 K": [5.3, 5.8, 15, 75], "900 K": [13, 13, 17, 69]}}, "undoped_seebeck_coefficient_microvolt_per_K": {"300 K": -80, "600 K": -48, "900 K": -51}, "undoped_seebeck_coefficient_with_scattering_by_density_of_states_microvolt_per_K": {"300 K": -9, "600 K": -25, "900 K": -30}, "undoped_seebeck_coefficient_by_axis_microvolt_per_K": {"a": {"300 K": -135, "600 K": -86, "900 K": -73}, "c": {"300 K": 128, "600 K": 99, "900 K": 33}}, "undoped_conductivity_over_relaxation_time_1e18_per_ohm_m_s": {"300 K": 2.0, "600 K": 8.5, "900 K": 19}, "undoped_conductivity_over_relaxation_time_by_axis_1e18_per_ohm_m_s": {"a": {"300 K": 2.3, "600 K": 10, "900 K": 23}, "c": {"300 K": 1.2, "600 K": 5.2, "900 K": 12}}, "undoped_carriers_of_each_sign_per_cm3": {"300 K": 3.6e+18, "600 K": 2.3e+19, "900 K": 6.8e+19}, "fermi_level_below_the_valence_band_top_eV": {"300 K": [-0.01, 0.03, 0.13, 0.31], "600 K": [-0.01, 0.0, 0.09, 0.3], "900 K": [-0.01, 0.0, 0.05, 0.28]}, "conductivity_mass_in_electron_masses": {"300 K": [0.13, 0.14, 0.18, 0.28], "600 K": [0.18, 0.19, 0.21, 0.32], "900 K": [0.24, 0.24, 0.25, 0.35]}, "seebeck_mass_in_electron_masses": {"300 K": [0.44, 0.47, 0.9, 1.2], "600 K": [0.84, 0.86, 1.0, 1.1], "900 K": [1.1, 1.1, 1.1, 1.1]}, "highest_power_factor_over_relaxation_time_1e10_W_per_m_K2_s": {"300 K": 28, "600 K": 64, "900 K": 76}, "doping_at_that_power_factor_per_cm3": {"300 K": 4e+20, "600 K": 4e+20, "900 K": 6e+20}, "seebeck_coefficient_at_that_power_factor_microvolt_per_K": {"300 K": 78, "600 K": 125, "900 K": 120}, "with_a_coefficient_of_at_least_100_microvolt_per_K": {"highest_power_factor_over_relaxation_time_1e10_W_per_m_K2_s": {"300 K": 25}, "doping_at_that_power_factor_per_cm3": {"300 K": 2e+20}, "seebeck_coefficient_at_that_power_factor_microvolt_per_K": {"300 K": 101}}, "gap_of_these_bands_eV": 0.02}, "structure": {"cell": {"a": 4.058, "c": 39.458}, "sites": [["Si", "3a", 0, 0, 0], ["As", "6c", 0, 0, 0.4227], ["Te", "6c", 0, 0, 0.1294], ["Te", "6c", 0, 0, 0.2918]], "relaxed_in": "r²SCAN+rVV10", "starting_structure": "a calculated one from the Alexandria database"}, "ground_state": {"method": "r²SCAN+rVV10", "program": "dft", "energy_above_hull_meV_per_atom": 113, "magnetic_order": "none"}, "notes_on_the_results": {"notes": ["The bands are r²SCAN's, corrected by a fit to HSE06's own levels at 72 k-points. Near the edges the fit misses a point that is left out of it by about 11 meV, on average.", "The bands have a gap of 0.02 eV, against an overlap of 0.14 eV in r²SCAN with spin–orbit coupling. A narrow gap or an overlap can change much with the method, and these results with it. HSE06 was made self-consistent on a thin k-mesh, which can widen a narrow gap by about 0.05 eV.", "Within 0.3 eV of their top, the valence bands have maxima at a point near k = (0.16, 0, 0.8) (6 valleys), at a point near k = (0.09, 0.17, 0.26) (6 valleys, 0.16 eV lower), at a point near k = (0, 0.06, 0.28) (6 valleys, 0.23 eV lower) and at the zone-boundary point k = (0, 0, 1.5) (one valley, 0.25 eV lower). Here k is in the reciprocal axes of the conventional cell. Valleys with a barrier of under 15 meV between them count as one.", "If the real crystal has a gap, even HSE06 may leave it too narrow or closed, since the structure was relaxed without one, which can move the bonds that set it.", "The undoped crystal's own electrons and holes change the coefficient by 10 μV/K or more up to 10¹⁹ per cm³ at 300 K, up to 10²⁰ at 600 K and up to 10²⁰ at 900 K, and the second set's often at heavier doping and lower temperature too. Those values, of which some even have their sign reversed, hang on the gap, and on giving electrons and holes the same relaxation time.", "The highest power factor is sought among the dopings of 10¹⁷ to 10²¹ per cm³ that give the coefficient the carriers' own sign, and leave the Fermi level within 0.5 eV of the gap. At 300 K its coefficient is under 100 μV/K in size, so the carriers' own conduction of heat would leave a poor thermoelectric.", "The remaining notes are on the crystal's structure and ground state.", "The ground state's bands, in r²SCAN+rVV10, touch or overlap only slightly, and that functional can close a real gap."]}, "run_times": {"this_property": ["r²SCAN single point, 2 runs (7 atoms): 6 s (64 k-points) and 9 s (256 k-points) on 4 vCPUs (AMD EPYC).", "r²SCAN single point with band energies, 4 runs (7 atoms, 128 k-points): from 10 s (bands at 90 k-points) to 16 s (bands at 110 k-points) on 4 vCPUs (AMD EPYC), summing to 52 s.", "r²SCAN single point with band energies (7 atoms, 128 k-points, bands at 499 k-points): 8 s on 16 vCPUs (AMD EPYC).", "r²SCAN+SOC single point with band energies, 9 runs (7 atoms, 98 k-points): from 13 s (bands at 30 k-points) to 30 s (bands at 130 k-points) on 16 vCPUs, summing to 3.3 min.", "r²SCAN+SOC single point with band energies, 2 runs (7 atoms, 98 k-points, bands at 4 k-points): 14 s each on 4 vCPUs (AMD EPYC).", "Gaussian-process model of a hybrid's correction to the bands, 4 runs: 3 s each on 4 vCPUs (AMD EPYC), summing to 12 s.", "HSE06+SOC single point with band energies, 3 runs (7 atoms, 16 k-points, light settings): from 1.9 min (bands at 20 k-points) to 2.6 min (bands at 28 k-points) on 16 vCPUs (AMD EPYC), summing to 6.8 min.", "BoltzTraP2, band interpolation and Boltzmann transport (7 atoms, 8 bands, 737 irreducible k-points): 25 s on 4 vCPUs (AMD EPYC).", "BoltzTraP2, band interpolation and search for valleys (7 atoms, 8 bands, 737 irreducible k-points): 23 s on 4 vCPUs (AMD EPYC).", "Together these used 2.9 vCPU-hours."]}}